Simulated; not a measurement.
{"formula": "Y8IrPd2", "space_group": "C2/m", "property": "plasma frequency and Fermi velocity", "method": {"name": "r²SCAN", "program": "The DFT code and BoltzTraP2 26.3.1", "known_error": "In our tests on 28 metals, its plasma frequencies missed the measured ones by 13% in the median and were mostly too high, most of all in the magnets Fe and FeSn, at 1.7 and 2.6 times the measured."}, "notes": ["BoltzTraP2 interpolated the bands from 1662 irreducible k-points. The sums over the Fermi surface are at 300 K, without spin–orbit coupling. The plasma frequency is Drude's, unscreened. All electrons are taken to have one mean free path λ, which isn't calculated. Correlations that make electrons heavier are left out.", "These are the figures of the magnetic order that is given, and can change much with that order."], "caution": "The crystal's structure or ground state is in some doubt; see the notes after the results.", "structure": {"cell": {"a": 17.363, "b": 5.118, "c": 6.739, "beta": 105.81}, "sites": [["Y", "4i", 0.0892, 0, 0.4365], ["Y", "4i", 0.1648, 0, 0.9734], ["Y", "4i", 0.297, 0, 0.6807], ["Y", "4i", 0.4662, 0, 0.2059], ["Ir", "2a", 0, 0, 0], ["Pd", "4i", 0.3115, 0, 0.2794]], "relaxed_in": "r²SCAN", "starting_structure": "a calculated one from the Alexandria database"}, "values": {"plasma_frequency_eV": 2.29, "rms_fermi_velocity_1e5_m_per_s": 2.44, "resistivity_times_mean_free_path_1e-16_ohm_m2": 24.2, "lowest_plasma_frequency_eV": 1.87, "highest_plasma_frequency_eV": 2.73, "resistivity_times_mean_free_path_along_best_axis_1e-16_ohm_m2": 17.3, "resistivity_times_mean_free_path_along_worst_axis_1e-16_ohm_m2": 35.5, "spin_polarisation_of_current_percent": 5}, "ground_state": {"method": "r²SCAN", "program": "dft", "energy_above_hull_meV_per_atom": 54, "magnetic_order": "ferromagnetic"}, "notes_on_the_results": {"notes": ["The plasma frequency is 2.73 eV along b, 2.19 at 13° from [101] and 1.87 at 20° from c, with a root mean square of 2.29.", "The resistivity times λ is 17.3 × 10⁻¹⁶ Ω m² along b, 26.3 at 18° from [101] and 35.5 at 25° from c, with a harmonic mean of 24.2.", "The mean plasma frequency is 1.66 eV for the majority spin and 1.57 eV for the minority spin, which add in squares. In these sums the two spins have 0.43 and 0.45 states per eV and atom, with root-mean-square velocities of 2.52 and 2.35 × 10⁵ m/s. With one relaxation time, the current's spin polarisation is 5%, in favour of the majority spin.", "The remaining notes are on the crystal's structure and ground state.", "DFT often gives a metal weak moments that the real one lacks, so this one's may not be real."]}, "run_times": {"this_property": ["r²SCAN single point with band energies, 9 runs (11 atoms, 360 k-points, spin-polarised): from 48 s (bands at 213 k-points) to 1.7 min (bands at 320 k-points) on 16 vCPUs (AMD EPYC), summing to 11 min.", "BoltzTraP2, band interpolation and Boltzmann transport, 4 runs (11 atoms): from 5 s (14 bands, 80 irreducible k-points) to 18 s (15 bands, 1,662 irreducible k-points) on 4 vCPUs (AMD EPYC), summing to 36 s.", "Together these used 2.9 vCPU-hours."]}}